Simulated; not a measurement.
{"property": "binding energies and charge levels of a defect pair", "host": "monoclinic ZrO₂", "formula": "ZrO2", "space_group": "P2_1/c", "defect": "Al on a site of Zr next to N on a site of O", "symbol": "Al_Zr–N_O", "method": "The defects' values and the gaps are calculated by DFT, and not measured. The main ones are the hybrid HSE06's, with PBE0's and r²SCAN's beside them where those were obtained. The program is the DFT code, a plane-wave PAW code, at 420 eV, with one mean-value k-point in each supercell. In every functional the cell is held at r²SCAN's lattice, and the host's sites and the distances between them are r²SCAN's. At each charge r²SCAN relaxed many starts in the small cell (sites, bonds made or broken, spins and random moves), and the best of those in the main cell. HSE06 then relaxed the best few at the charges that might be stable, with further starts where a carrier might settle on one atom. PBE0, whose gap is wider, relaxed HSE06's lowest states again. Charged cells have Kumagai and Oba's correction (Phys. Rev. B 89, 195205), by our own code, with the static permittivity. Band edges are the perfect crystal's in the same functional, a hybrid's from a coarse mesh plus r²SCAN's change to a fine one, and they aren't shifted to the measured gap. As a check of the size, r²SCAN's lowest structures were relaxed again in the large cell. There is no spin–orbit coupling, dispersion term or vibrational energy. Each run's spin is collinear and fixed. Open shells with no net spin were tried only on dangling bonds in a covalent crystal, or where some moments had turned over by themselves. Holes on separate anions were mostly tried only with parallel spins, so their net spin is undecided.", "known_error": "Against 60 measured levels of pairs, most of them in Si and none a deep one in an oxide, this method's HSE06 missed by 0.09 eV on average and by at most 0.42, so close levels or spins may be in the wrong order, and 14 of the 60 came out metastable or at or beyond a band's edge. Against 18 measured binding energies HSE06 missed by 0.21 eV on average and by at most 0.74, nearly always binding too strongly. Other functionals' values weren't checked against measurements. Levels in wide-gap oxides and nitrides are probably less sure, since they move with the share of exact exchange. The large cell moved about 95% of r²SCAN's levels and bindings by 0.09 eV or less, though it tends to move a layered host's further. Searching 61 defects again, with three times the random moves, found a lower state in HSE06 for 5 of them, by 0.2 to 0.5 eV, and at 7 of 183 stable charges.", "definitions": "The two parts are nearest neighbours of their kinds of site, except where an atom has left its site and joins them, and an interstitial lies beside its partner or on an atom beside it. A binding energy is the separate parts' energy less the pair's, so it's positive where they attract. At a fixed charge the parts share it in the cheapest way that their counted states allow, which may leave a hole (h⁺) or an electron (e⁻) to the crystal. At a given Fermi level each has its own stable charge, and electrons come and go at that level. A neutral defect is the lowest of its neutral state and its charged ones with their carriers given to the crystal, at the band's edge or self-trapped. Each charge has the lowest sites, shape and spin that were found for it, so a level may join states on unlike sites. Levels are thermodynamic. Stable charges, structures and unlabelled values are HSE06's. A level at or just beyond an edge is of a localised state, and may lie inside the real gap, above all where HSE06's is too narrow. Another functional's values are for the same charges, from its own valence band, and may lie outside its own gap. They're left out where no such state was obtained in it, or its lowest isn't counted. A state isn't counted if a carrier has over 30% of its weight spread on the far half of the atoms, so shallow, hydrogen-like levels are missing, and such a donor or acceptor shows as charged across the gap. Nor is one in which the host breaks down at an extreme charge, by joining its anions with more holes than the parts bring or by further atoms leaving their sites, though most that have a milder charge's shape do count, as do most pairs with v_O at +2. Such states weren't searched in full. A state's energy is its cell's less the perfect cell's, with its electrons exchanged at the valence band's top and no reservoir for its atoms. Its nearest atoms are in Å from its middle. An atom's moment is the spin in its share of the cell, which can be a neighbour's dangling bond's. A small v is a vacancy.", "notes_with_values_in_HSE06_unless_they_name_another_method": ["Some of these results are doubtful; see the notes after them."], "band_gap_eV": {"HSE06": 5.21, "PBE0": 5.97, "r2SCAN": 4.16}, "binding_energies": {"at_fixed_charge": [{"reaction": "Al_Zr(+1) + N_O(+5) → Al_Zr–N_O(+6)", "doubt": "Undecided, since in HSE06 it would move by -0.9 eV with the rearranged states that aren't counted.", "binding_eV": {"HSE06": 3.39, "PBE0": 3.38, "r2SCAN": 2.8, "r2SCAN_in_the_large_cell": 2.68}}, {"reaction": "Al_Zr(0) + N_O(+4) → Al_Zr–N_O(+4)", "binding_eV": {"HSE06": 3.09, "PBE0": 3.08, "r2SCAN": 2.89, "r2SCAN_in_the_large_cell": 2.9}}, {"reaction": "Al_Zr(-1) + N_O(+4) → Al_Zr–N_O(+3)", "binding_eV": {"HSE06": 2.92, "PBE0": 2.92, "r2SCAN": 2.78, "r2SCAN_in_the_large_cell": 2.78}}, {"reaction": "Al_Zr(-1) + N_O(+3) → Al_Zr–N_O(+2)", "binding_eV": {"HSE06": 2.86, "PBE0": 2.85, "r2SCAN": 2.64, "r2SCAN_in_the_large_cell": 2.62}}, {"reaction": "Al_Zr(-1) + N_O(+1) → Al_Zr–N_O(0)", "binding_eV": {"HSE06": 1.24, "PBE0": 1.24, "r2SCAN": 1.21, "r2SCAN_in_the_large_cell": 1.18}}, {"reaction": "Al_Zr(-1) + N_O(-1) → Al_Zr–N_O(-2)", "binding_eV": {"HSE06": -0.31, "PBE0": -0.31, "r2SCAN": -0.31, "r2SCAN_in_the_large_cell": -0.31}}], "by_fermi_level_in_HSE06": [{"fermi_level": "the host's own trapped hole's", "reaction": "Al_Zr(+1) + N_O(+5) → Al_Zr–N_O(+6)", "doubt": "Undecided, since in HSE06 it would move by -1.6 eV with the rearranged states that aren't counted.", "binding_eV": {"HSE06": 3.39}}, {"fermi_level": "mid-gap", "reaction": "Al_Zr(-1) + N_O(-1) → Al_Zr–N_O(-2)", "binding_eV": {"HSE06": -0.31}}, {"fermi_level": "the conduction band's bottom", "reaction": "Al_Zr(-1) + N_O(-1) → Al_Zr–N_O(-2)", "binding_eV": {"HSE06": -0.31}}], "between_neutral_defects_in_HSE06": {"binding_eV": {"HSE06": 2.32}, "with_their_carriers_in_the_crystal": []}, "further_apart_in_r2SCAN": {"charge": -2, "about": "Some pairings beyond nearest neighbours, on the nearest pair's kinds of site, each relaxed once at its spin, with no search. A negative energy means that it's bound more strongly.", "pairings": [{"sites_apart_Å": 3.88, "energy_above_the_nearest_pair_eV": {"r2SCAN": -0.21}}, {"sites_apart_Å": 4.05, "energy_above_the_nearest_pair_eV": {"r2SCAN": -0.09}}, {"sites_apart_Å": 4.27, "energy_above_the_nearest_pair_eV": {"r2SCAN": -0.24}}, {"sites_apart_Å": 4.4, "energy_above_the_nearest_pair_eV": {"r2SCAN": -0.22}}, {"sites_apart_Å": 4.47, "energy_above_the_nearest_pair_eV": {"r2SCAN": -0.1}}, {"sites_apart_Å": 4.52, "energy_above_the_nearest_pair_eV": {"r2SCAN": -0.21}}, {"sites_apart_Å": 4.63, "energy_above_the_nearest_pair_eV": {"r2SCAN": -0.23}}, {"sites_apart_Å": 4.94, "energy_above_the_nearest_pair_eV": {"r2SCAN": -0.17}}]}}, "stable_charges_in_HSE06": [6, 4, 3, 2, 0, -2], "charge_transition_levels": [{"transition": "(+6/+4)", "above_valence_band_eV": {"HSE06": 0.84, "PBE0": 1.22, "r2SCAN": 0.02, "r2SCAN_in_the_large_cell": -0.05}, "below_conduction_band_in_HSE06_eV": 4.37}, {"transition": "(+4/+3)", "above_valence_band_eV": {"HSE06": 1.08, "PBE0": 1.46, "r2SCAN": 0.37, "r2SCAN_in_the_large_cell": 0.37}, "below_conduction_band_in_HSE06_eV": 4.12}, {"transition": "(+3/+2)", "above_valence_band_eV": {"HSE06": 1.71, "PBE0": 2.09, "r2SCAN": 0.93, "r2SCAN_in_the_large_cell": 0.94}, "below_conduction_band_in_HSE06_eV": 3.5}, {"transition": "(+2/0)", "above_valence_band_eV": {"HSE06": 2.43, "PBE0": 2.82, "r2SCAN": 1.62, "r2SCAN_in_the_large_cell": 1.61}, "below_conduction_band_in_HSE06_eV": 2.78}, {"transition": "(0/-2)", "above_valence_band_eV": {"HSE06": 2.53, "PBE0": 2.91, "r2SCAN": 1.72, "r2SCAN_in_the_large_cell": 1.72}, "below_conduction_band_in_HSE06_eV": 2.68}], "levels_of_metastable_charges_between": [{"transition": "(+6/+5)", "above_valence_band_eV": {"HSE06": 1.12, "r2SCAN": 0.33}, "below_conduction_band_in_HSE06_eV": 4.09}, {"transition": "(+5/+4)", "above_valence_band_eV": {"HSE06": 0.57, "r2SCAN": -0.3}, "below_conduction_band_in_HSE06_eV": 4.64}, {"transition": "(+2/+1)", "above_valence_band_eV": {"HSE06": 2.71, "r2SCAN": 1.81}, "below_conduction_band_in_HSE06_eV": 2.5}, {"transition": "(+1/0)", "above_valence_band_eV": {"HSE06": 2.16, "r2SCAN": 1.42}, "below_conduction_band_in_HSE06_eV": 3.05}, {"transition": "(0/-1)", "above_valence_band_eV": {"HSE06": 2.81, "r2SCAN": 1.88}, "below_conduction_band_in_HSE06_eV": 2.4}, {"transition": "(-1/-2)", "above_valence_band_eV": {"HSE06": 2.25, "r2SCAN": 1.56}, "below_conduction_band_in_HSE06_eV": 2.96}], "parts_alone": {"Al_Zr": {"stable_charges_in_HSE06": [1, 0, -1], "charge_transition_levels": [{"transition": "(+1/0)", "above_valence_band_eV": {"HSE06": 0.54, "PBE0": 0.92, "r2SCAN": 0.0, "r2SCAN_in_the_large_cell": -0.01}, "below_conduction_band_in_HSE06_eV": 4.67}, {"transition": "(0/-1)", "above_valence_band_eV": {"HSE06": 0.91, "PBE0": 1.3, "r2SCAN": 0.26, "r2SCAN_in_the_large_cell": 0.25}, "below_conduction_band_in_HSE06_eV": 4.3}]}, "N_O": {"stable_charges_in_HSE06": [5, 4, 2, -1], "charge_transition_levels": [{"transition": "(+5/+4)", "above_valence_band_eV": {"HSE06": 0.85, "PBE0": 1.22, "r2SCAN": 0.12, "r2SCAN_in_the_large_cell": 0.12}, "below_conduction_band_in_HSE06_eV": 4.36}, {"transition": "(+4/+2)", "above_valence_band_eV": {"HSE06": 1.48, "PBE0": 1.86, "r2SCAN": 0.67, "r2SCAN_in_the_large_cell": 0.66}, "below_conduction_band_in_HSE06_eV": 3.73}, {"transition": "(+2/-1)", "above_valence_band_eV": {"HSE06": 1.81, "PBE0": 2.2, "r2SCAN": 1.06, "r2SCAN_in_the_large_cell": 1.06}, "below_conduction_band_in_HSE06_eV": 3.4}], "levels_of_metastable_charges_between": [{"transition": "(+4/+3)", "above_valence_band_eV": {"HSE06": 1.65, "PBE0": 2.02, "r2SCAN": 0.79, "r2SCAN_in_the_large_cell": 0.78}, "below_conduction_band_in_HSE06_eV": 3.56}, {"transition": "(+3/+2)", "above_valence_band_eV": {"HSE06": 1.32, "PBE0": 1.7, "r2SCAN": 0.56, "r2SCAN_in_the_large_cell": 0.54}, "below_conduction_band_in_HSE06_eV": 3.89}, {"transition": "(+2/+1)", "above_valence_band_eV": {"HSE06": 1.93, "PBE0": 2.33, "r2SCAN": 1.24, "r2SCAN_in_the_large_cell": 1.23}, "below_conduction_band_in_HSE06_eV": 3.27}, {"transition": "(+1/0)", "above_valence_band_eV": {"HSE06": 1.98, "PBE0": 2.35, "r2SCAN": 1.06, "r2SCAN_in_the_large_cell": 1.08}, "below_conduction_band_in_HSE06_eV": 3.22}, {"transition": "(0/-1)", "above_valence_band_eV": {"HSE06": 1.52, "PBE0": 1.91, "r2SCAN": 0.86, "r2SCAN_in_the_large_cell": 0.87}, "below_conduction_band_in_HSE06_eV": 3.69}]}}, "states": [{"method": "HSE06", "charge": 6, "stable_for_fermi_levels_eV": [0.0, 0.84], "net_spin_μB": 0, "structure": "One Al lies between the sites, with 5 O at 1.82 to 1.95 Å and 2 Zr at 2.76 to 2.82 Å. One N lies between the sites, with 3 O at 1.21 to 1.26 Å and 1 Zr at 2.72 Å. A 7-fold site of Zr is empty, 1.59 Å from the Al and 1.37 Å from the N. A 3-fold site of O is empty, 3.06 Å from the Al and 5.60 Å from the N. The two empty sites are 4.27 Å apart. Those two atoms are 2.90 Å apart. Of the host's other atoms, these have drawn apart: Zr–O from 2.05 to 2.82 Å.", "energy_eV": {"HSE06": 3828.467}, "of_which_Kumagai_Oba_correction_eV": 1.695, "nearest_atoms": ["Al 0.70 -0.15 -0.29", "N -1.99 -1.00 -0.97", "O -2.27 0.13 -0.63", "O -1.93 -1.95 -0.19", "O -1.81 -1.22 -2.20", "O 0.76 -1.48 -1.53", "O 0.31 -1.40 1.04", "O 2.40 0.54 -0.59", "O 0.45 1.16 1.04", "O 0.34 1.15 -1.68", "Zr 0.85 -0.11 2.71", "Zr 4.11 2.75 2.14", "Zr 1.43 2.51 -0.25", "O 3.16 3.25 0.29", "O -4.40 -1.54 -1.53", "O 1.80 0.87 4.25", "O 2.66 4.01 2.84", "Zr -3.54 0.10 -2.92", "O 2.69 -0.97 2.74", "Zr 1.85 0.02 -2.85", "O 4.57 1.20 3.48", "O 4.94 1.12 0.88", "O 0.31 3.80 1.03", "Zr -3.95 -3.14 -0.16"]}, {"method": "HSE06", "charge": 5, "stable_for_fermi_levels_eV": null, "net_spin_μB": 1, "structure": "One Al lies between the sites, with 5 O at 1.82 to 1.93 Å and 2 Zr at 2.78 to 2.83 Å. One N lies between the sites, with 3 O at 1.29 to 1.34 Å and 1 Zr at 2.72 Å. A 7-fold site of Zr is empty, 1.48 Å from the Al and 1.15 Å from the N. A 3-fold site of O is empty, 3.14 Å from the Al and 5.38 Å from the N. The two empty sites are 4.27 Å apart. Those two atoms are 2.61 Å apart. Its largest moments, in μB, are 0.42 on N, 0.23 on O, 0.13 on O and 0.13 on O.", "energy_eV": {"HSE06": 3829.584}, "of_which_Kumagai_Oba_correction_eV": 1.039}, {"method": "HSE06", "charge": 4, "stable_for_fermi_levels_eV": [0.84, 1.08], "net_spin_μB": 0, "structure": "One N lies 0.94 Å from a 7-fold site of Zr, with 2 O at 1.22 to 1.25 Å and 1 Al at 2.06 Å. One Al lies between the sites, with 5 O at 1.83 to 2.04 Å, 1 N at 2.06 Å and 2 Zr at 2.80 to 2.87 Å. A 3-fold site of O is empty, 2.03 Å from the N and 3.10 Å from the Al. Those two atoms are 2.06 Å apart.", "energy_eV": {"HSE06": 3830.151}, "of_which_Kumagai_Oba_correction_eV": 0.693, "nearest_atoms": ["N -0.26 -0.84 -0.12", "Al 1.60 -0.04 0.27", "O -0.89 -1.47 0.71", "O -0.61 -0.96 -1.31", "O 1.20 1.25 1.51", "O 2.00 -1.38 -0.93", "O 1.62 -1.25 1.71", "O 1.51 1.28 -1.10", "O 3.52 0.62 0.04", "O -3.39 1.36 -0.96", "Zr -2.65 2.58 0.69", "Zr -2.30 0.23 -2.24", "O -1.69 1.57 2.26", "O -0.91 1.58 -2.71", "O -0.80 3.41 0.79", "Zr 2.68 2.53 0.60", "Zr 3.09 0.21 -2.17", "O -3.21 -1.35 -0.85"], "next_state_found": {"method": "HSE06", "higher_by_eV": {"HSE06": 0.53}, "net_spin_μB": 0, "structure": "One O lies between the sites, with 1 N at 1.22 Å, 1 Al at 1.99 Å, 2 O at 2.08 to 2.43 Å and 1 Zr at 2.84 Å. One Al lies 0.96 Å from a 7-fold site of Zr, with 5 O at 1.80 to 1.99 Å. One N lies between the sites, with 2 O at 1.22 to 1.26 Å and 2 Zr at 2.42 to 2.94 Å. A 3-fold site of O is empty, 1.95 Å from the O, 2.84 Å from the Al and 2.33 Å from the N. A 3-fold site of O is empty, 1.09 Å from the O, 2.77 Å from the Al and 1.14 Å from the N. The two empty sites are 2.85 Å apart."}}, {"method": "HSE06", "charge": 3, "stable_for_fermi_levels_eV": [1.08, 1.71], "net_spin_μB": 1, "structure": "One Al lies 0.91 Å from a 7-fold site of Zr, with 4 O at 1.81 to 1.89 Å and 1 N at 1.92 Å. One N lies between the sites, with 2 O at 1.29 to 1.34 Å, 1 Al at 1.92 Å and 1 Zr at 2.86 Å. A 3-fold site of O is empty, 2.80 Å from the Al and 1.84 Å from the N. Those two atoms are 1.92 Å apart. Its largest moments, in μB, are 0.56 on N, 0.24 on O and 0.11 on O.", "energy_eV": {"HSE06": 3831.235}, "of_which_Kumagai_Oba_correction_eV": 0.274, "nearest_atoms": ["Al 1.45 -0.07 0.27", "N -0.29 -0.77 -0.13", "O -0.76 -1.62 0.72", "O -0.45 -1.13 -1.42", "O 1.37 1.23 1.52", "O 2.17 -1.35 -0.86", "O 1.68 1.25 -1.04", "O 1.72 -1.26 1.72", "O -3.19 1.31 -0.95", "Zr -2.46 2.54 0.69", "Zr -2.05 0.15 -2.19", "O -1.51 1.56 2.29", "O 3.92 0.79 -0.09", "O -0.71 1.57 -2.68", "O -0.62 3.38 0.80", "O -3.06 -1.39 -0.84", "Zr 2.88 2.45 0.59", "Zr 3.28 0.20 -2.10"], "next_state_found": {"method": "HSE06", "higher_by_eV": {"HSE06": 0.33}, "net_spin_μB": 1, "structure": "One Al lies 0.87 Å from a 7-fold site of Zr, with 4 O at 1.81 to 1.92 Å and 1 N at 1.90 Å. One N lies between the sites, with 2 O at 1.31 to 1.34 Å, 1 Al at 1.90 Å and 1 Zr at 2.70 Å. A 3-fold site of O is empty, 2.69 Å from the Al and 1.73 Å from the N. Those two atoms are 1.90 Å apart. Its largest moments, in μB, are 0.53 on N, 0.21 on O and 0.18 on O."}}, {"method": "HSE06", "charge": 2, "stable_for_fermi_levels_eV": [1.71, 2.43], "net_spin_μB": 0, "structure": "One Al lies 0.73 Å from a 7-fold site of Zr, with 4 O at 1.83 to 1.91 Å and 1 N at 1.90 Å. One N lies between the sites, with 2 O at 1.41 to 1.43 Å, 1 Al at 1.90 Å and 1 Zr at 2.44 Å. A 3-fold site of O is empty, 2.64 Å from the Al and 1.55 Å from the N. Those two atoms are 1.90 Å apart.", "energy_eV": {"HSE06": 3832.943}, "of_which_Kumagai_Oba_correction_eV": 0.009, "nearest_atoms": ["Al 1.41 -0.16 0.28", "N -0.37 -0.62 -0.19", "O -0.70 -1.63 0.73", "O -0.26 -1.22 -1.49", "O 1.48 1.15 1.56", "O 2.27 -1.39 -0.80", "O 1.82 1.20 -0.99", "O 1.81 -1.32 1.75", "Zr -1.83 0.04 -2.04", "O -3.09 1.25 -0.90", "Zr -2.33 2.45 0.72", "O -1.39 1.51 2.35", "O -0.57 1.52 -2.63", "O -0.49 3.31 0.83", "O -2.96 -1.47 -0.80", "O 4.13 0.79 -0.10", "Zr 3.01 2.36 0.62"], "next_state_found": {"method": "HSE06", "higher_by_eV": {"HSE06": 1.87}, "net_spin_μB": 2, "structure": "One Al lies 0.63 Å from a 7-fold site of Zr, with 5 O at 1.80 to 2.25 Å and 1 N at 2.03 Å. One N lies between the sites, with 1 O at 1.26 Å, 1 Al at 2.03 Å and 1 Zr at 2.42 Å. A 3-fold site of O is empty, 2.58 Å from the Al and 1.26 Å from the N. Those two atoms are 2.03 Å apart. Its largest moments, in μB, are 1.28 on N and 0.45 on O."}}, {"method": "HSE06", "charge": 1, "stable_for_fermi_levels_eV": null, "net_spin_μB": 1, "structure": "One Al lies 0.53 Å from a 7-fold site of Zr, with 4 O at 1.79 to 2.08 Å and 1 N at 1.93 Å. One N lies between the sites, with 1 O at 1.38 Å, 1 Al at 1.93 Å and 1 Zr at 2.24 Å. A 3-fold site of O is empty, 2.47 Å from the Al and 1.16 Å from the N. Those two atoms are 1.93 Å apart. Its largest moments, in μB, are 0.78 on N and 0.14 on O.", "energy_eV": {"HSE06": 3835.652}, "of_which_Kumagai_Oba_correction_eV": -0.058}, {"method": "HSE06", "charge": 0, "stable_for_fermi_levels_eV": [2.43, 2.53], "net_spin_μB": 0, "structure": "One O lies between the sites, with 1 N at 1.47 Å, 1 Al at 1.86 Å, 2 Zr at 2.22 to 2.70 Å and 4 O at 2.68 to 2.83 Å. One Al lies 0.47 Å from a 7-fold site of Zr, with 5 O at 1.79 to 1.99 Å. One N lies on a 4-fold site of O, with 1 O at 1.47 Å and 3 Zr at 2.09 to 2.20 Å. A 3-fold site of O is empty, 1.18 Å from the O, 2.42 Å from the Al and 2.52 Å from the N.", "energy_eV": {"HSE06": 3837.808}, "of_which_Kumagai_Oba_correction_eV": 0, "nearest_atoms": ["O -0.02 -0.27 0.08", "Al 0.00 1.25 -0.99", "N 1.16 -0.30 0.95", "O -1.65 1.97 -1.04", "O 1.11 2.37 -1.99", "O -0.65 0.22 -2.50", "O 0.72 2.29 0.55", "Zr -0.32 -1.36 2.00", "Zr 1.83 1.31 2.26", "Zr 2.21 -1.72 -0.37", "Zr -3.02 -1.86 -0.35", "O -2.09 -2.37 1.44", "O 1.81 -0.31 -1.87", "O 0.75 -0.29 3.60", "O 0.70 -2.94 0.67", "O -1.65 -3.17 -1.09", "O -1.57 0.15 2.60", "O -3.51 -0.31 -1.71", "O 3.54 0.16 2.59", "O 3.06 -2.46 1.55", "O -3.94 -0.23 0.89"], "next_state_found": {"method": "HSE06", "higher_by_eV": {"HSE06": 0.2}, "net_spin_μB": 0, "structure": "One Al lies 0.42 Å from a 7-fold site of Zr, with 4 O at 1.80 to 2.01 Å and 1 N at 1.92 Å. One N lies between the sites, with 1 O at 1.49 Å, 1 Al at 1.92 Å and 2 Zr at 2.19 to 2.39 Å. A 3-fold site of O is empty, 2.37 Å from the Al and 1.33 Å from the N. Those two atoms are 1.92 Å apart."}}, {"method": "HSE06", "charge": -1, "stable_for_fermi_levels_eV": null, "net_spin_μB": 1, "structure": "One Al lies 0.32 Å from a 7-fold site of Zr, with 5 O at 1.86 to 2.10 Å and 1 N at 2.00 Å. One N lies on a 3-fold site of O, with 1 Al at 2.00 Å, 2 Zr at 2.20 to 2.22 Å and 5 O at 2.69 to 2.83 Å. Those two atoms are 2.00 Å apart. Its largest moments, in μB, are 0.88 on N.", "energy_eV": {"HSE06": 3840.614}, "of_which_Kumagai_Oba_correction_eV": 0.22}, {"method": "HSE06", "charge": -2, "stable_for_fermi_levels_eV": [2.53, 5.21], "net_spin_μB": 0, "structure": "One Al lies on a 7-fold site of Zr, with 5 O at 1.87 to 2.23 Å and 1 N at 2.05 Å. One N lies on a 4-fold site of O, with 1 Al at 2.05 Å, 3 Zr at 2.12 to 2.25 Å and 3 O at 2.64 to 2.74 Å. Those two atoms are 2.05 Å apart.", "energy_eV": {"HSE06": 3842.861}, "of_which_Kumagai_Oba_correction_eV": 0.587, "nearest_atoms": ["Al -0.39 -0.60 -0.73", "N 0.39 0.60 0.73", "O -1.95 0.41 -0.95", "O -1.32 -2.10 0.10", "O -1.01 -1.34 -2.46", "Zr 1.90 1.78 -0.18", "O 1.23 -1.76 -1.50", "Zr 1.53 -0.31 2.37", "O 0.83 0.85 -1.90", "Zr -0.62 2.21 1.94", "O 2.79 1.18 1.69", "O 1.08 -2.00 1.24", "O 0.00 0.83 3.45", "O 0.89 3.43 1.02"], "next_state_found": {"method": "HSE06", "higher_by_eV": {"HSE06": 0.06}, "net_spin_μB": 0, "structure": "One Al lies 0.46 Å from a 7-fold site of Zr, with 3 O at 1.84 to 1.86 Å and 1 N at 1.95 Å. One N lies on a 4-fold site of O, with 1 Al at 1.95 Å, 3 Zr at 2.12 to 2.21 Å and 3 O at 2.53 to 2.74 Å. Those two atoms are 1.95 Å apart."}}], "search": {"charges_tried": [-4, -3, -2, -1, 0, 1, 2, 3, 4, 5, 6, 7, 8], "r2SCAN_relaxations_in_the_small_cell": 863, "r2SCAN_relaxations_in_the_main_cell": 73, "HSE06_relaxations": 39}, "host_crystal": {"lattice": "relaxed in r²SCAN", "primitive_cell_Å": ["5.1540 0.0000 -0.0098", "0.0000 5.2256 0.0000", "-0.8618 0.0000 5.2606"], "atoms_Å": ["Zr 0.9036 0.2201 1.5249", "Zr 3.3885 5.0055 3.7259", "Zr 3.8195 2.8328 1.0956", "Zr 0.4727 2.3927 4.1552", "O -0.1904 3.8812 2.7459", "O 4.4826 1.3444 2.5049", "O 4.0516 1.2684 5.1352", "O 0.2405 3.9572 0.1156", "O 1.6574 0.8734 3.4432", "O 2.6348 4.3522 1.8076", "O 2.2039 3.4861 4.4379", "O 2.0883 1.7394 0.8129"], "static_permittivity_in_r2SCAN_xx_yy_zz": [22.5, 21.0, 16.8], "supercells": {"small": {"atoms": 72, "nearest_image_Å": 9.6}, "main": {"atoms": 144, "nearest_image_Å": 12.5, "matrix": [[-1, -2, -1], [1, -2, 1], [-2, 1, 1]], "k_point": [0.23, -0.23, 0.208]}, "large": {"atoms": 288, "nearest_image_Å": 16}}}, "notes_on_the_results": {"notes_with_values_in_HSE06_unless_they_name_another_method": ["Al_Zr–N_O(+6) has rearranged so that its parts' sites are 4.27 Å apart, against 2.05 Å for the nearest such sites, so its binding and levels aren't those of a plain pair on nearest sites.", "Al_Zr–N_O(+6) fits a point charge poorly, so its correction may be off by 0.3 eV, by a rough estimate.", "Al_Zr–N_O(+4) has rearranged so that the N lies 0.94 Å from a site of Zr, so its binding and levels aren't those of a plain pair on nearest sites.", "Al_Zr–N_O(0) has more of the host's atoms off their sites than at -2, so its further carriers may be held by the rearranged host as much as by the defect.", "Al_Zr(+1) has a state in which atoms of the host have joined or left their sites to take the further holes, which isn't counted. It would lie under the less positive charges for a Fermi level below 1.12 eV. The state that is given lies 0.79 eV above it.", "Al_Zr(+2) has a state in which atoms of the host have joined or left their sites to take the further holes, which isn't counted. It would lie under the less positive charges for a Fermi level below 1.07 eV.", "N_O(+3) has another spin within 0.1 eV, so its spin is undecided.", "N_O(+3) has more of the host's atoms off their sites than at -1, so its further carriers may be held by the rearranged host as much as by the defect.", "In HSE06 the host traps a hole by itself, 0.17 eV from the band's edge, so a further one that a defect holds no more than 0.05 eV deeper isn't counted."]}, "run_times": ["search of many r²SCAN relaxations, four at a time, in the small cell, 15 runs (72 atoms): 674 to 2,453 s each on 16 vCPUs (AMD EPYC).", "r²SCAN relaxation, in the main cell, 82 runs: 39 to 241 s each on 8 vCPUs (AMD EPYC, Intel Xeon).", "HSE06 band edges, in the primitive cell (12 atoms): 15 s on 32 vCPUs (AMD EPYC).", "r²SCAN band edges, in the primitive cell, 2 runs (12 atoms): 4 to 33 s each on 32 vCPUs (AMD EPYC).", "HSE06 relaxation, in the main cell, 40 runs: 6 to 28 s each on one H100.", "r²SCAN relaxation, in the large cell, 7 runs: 4 to 10 s each on one H100.", "PBE0 relaxation, in the main cell, 7 runs: 6 to 10 s each on one H100.", "PBE0 band edges, in the primitive cell (12 atoms): 13 s on 32 vCPUs (AMD EPYC)."]}